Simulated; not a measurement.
{"what": "The passage of one Se atom through graphene with a divacancy whose 4 rim atoms each carry one H.", "series": ["Non-metal atoms through graphene with a divacancy whose 4 rim atoms each carry one H (the atom changes)", "Se atoms through openings in graphene (the opening changes)"], "method": "Plane-wave PAW DFT in VASP 6.6.1, with Gaussian smearing of 0.05 eV, and a correction of the energy for the cell's dipole. Structures, and every value that names no other method, are from r²SCAN+rVV10 on a shifted 2×2 k-mesh, at its own lattice constant. Structures, paths and vibrations are on quicker settings (450 eV, coarser grids and softer datasets), and the values under energies are single points at 500 eV. At each minimum and top the next lower total moment was tried too. So was the next higher, if the free guest and the empty sheet have that much, if moments were opposed, or if the gap for turning a spin was under 1.2 eV. Where a low-lying state had two or more unpaired electrons on separate atoms, one start with those opposed was tried as well. The values of HSE06+D3(BJ), rev-vdW-DF2, RPBE+D3(0) are single points at those structures, from r²SCAN+rVV10's lowest spin state and any of another total within 0.4 eV, and not their own minima or saddles. D3 is added by the library dftd3, with no three-body term. Each value under energies includes the change that r²SCAN+rVV10 gave on a shifted 4×4 k-mesh. The periodic cell is neutral, with one guest, and the sheet free-standing, with no substrate or field. Spin is collinear, with no spin–orbit coupling. Energies are static, with no zero-point or thermal terms, except where they say so.", "search": "The learned potential PET-MAD-S 1.6 proposed the structures: it dropped the atom on up to ten spots of each face (or of one, where they're alike) and put it at 16 random places in the sheet, all within 2.5 Å of the defect's middle, and relaxed 4 ways through, of which 2 had their minima relaxed in DFT. The minima and tops given here were then relaxed in r²SCAN+rVV10, with every atom free and the cell fixed, by our own optimiser. A hop's images were roughly relaxed across it, each with a spring to its proposed place, and its saddle was then converged with no spring. A saddle's order was tested only in the guest's own vibrations. The atom was also dropped into the widest channel in r²SCAN+rVV10 itself, and straight over the potential's best landing if that lay within the sheet and no other drop had reached it. The path is the lowest over all those hops, which may be joined through copies by symmetry. Hops that looked far lower than the highest weren't climbed. No path was tried on which the atom stays behind in place of one of the sheet's, or carries one away, so a lower route may exist.", "lab_check": "This kind missed its only measured barrier: r²SCAN+rVV10 gives 4.2 eV for H through flat graphene, four times the 1.0 eV that one lab infers for it (Sun et al., arXiv:1912.09220), perhaps of another process. H's binding to graphene is within 3% of a value inferred from its lifetime on graphite, and Si's bond in graphene's vacancy within 4% of its imaged length. Six of seven observed sites or moments are right. The exception is H on h-BN, which is seen on B in a thin film, and here rests unbonded. Nothing is checked for the chalcogenides, or for a barrier at a defect.", "known_errors": "The search can miss a lower path or minimum. Two random cases that were searched again, harder and from another seed, gave the same within 1 meV, which is too few to say how often. The cell's size is still untested for atoms. The other functionals are at the main one's lattice constant, so part of their spread is strain. In graphene and h-BN, RPBE gains about 0.8 eV for each Å by which the sheet's bonds lengthen in all, which can be most of a low barrier, and rev-vdW-DF2 a third of that. ", "definitions": "A minimum counts if the guest has pulled none of the sheet's atoms from its place and lies within 3.3 Å of the defect's axis, or else only where no other was found. A landing is the lowest such one that an atom dropped from that side relaxed into, which can lie within the sheet, or any lower one on the paths at over 0.5 Å from the middle on that side, if the way from there has the same top. A barrier is the path's top over that landing, so it leaves out the energy to get away again afterwards. The binding energy is the free atom's and the empty sheet's, less that of the deepest minimum that counts, which needn't lie on the path. A height is over the sheet's middle plane, as that lies about the atom. ", "empty_sheet": {"cell": "C70H4", "lattice_constant_A": 2.456, "faces_are_alike": true, "widest_straight_channel_radius_to_the_nuclei_A": 1.35, "buckling_A": 1.18, "cell_moment_muB": 0, "about": "It was relaxed from the lowest form that an earlier search, in our DFT code, had found from starts near the plain cut. One whose atoms have hopped to other sites could be lower.", "largest_move_as_the_opening_relaxed_A": 1.49}, "free_atom_moment_muB": {"r²SCAN+rVV10": 2.0, "HSE06+D3(BJ)": 2.0, "rev-vdW-DF2": 2.0, "RPBE+D3(0)": 2.0}, "outcome": "In r²SCAN+rVV10 the top lies 1.0 eV over the free atom, so a landed atom leaves the sheet more easily than it passes, unless leaving has as high a barrier, which wasn't calculated.", "energies": {"barrier_from_above_eV": {"r²SCAN+rVV10": 2.17, "HSE06+D3(BJ)": 2.2, "rev-vdW-DF2": 1.96, "RPBE+D3(0)": 2.16}, "binding_energy_eV": {"r²SCAN+rVV10": 1.15, "HSE06+D3(BJ)": 1.14, "rev-vdW-DF2": 1.35, "RPBE+D3(0)": 1.12}, "top_over_the_free_atom_eV": {"r²SCAN+rVV10": 1.02, "HSE06+D3(BJ)": 1.06, "rev-vdW-DF2": 0.6, "RPBE+D3(0)": 1.03}, "deepest_minimum_over_an_adatom_on_the_perfect_sheet_eV": {"r²SCAN+rVV10": -0.95, "HSE06+D3(BJ)": -0.92, "rev-vdW-DF2": -1.11, "RPBE+D3(0)": -0.9}, "top_over_an_adatom_on_the_perfect_sheet_eV": {"r²SCAN+rVV10": 1.23, "HSE06+D3(BJ)": 1.28, "rev-vdW-DF2": 0.85, "RPBE+D3(0)": 1.26}}, "agreement": {"barrier_from_above": "The 4 functionals span 0.24 eV (11% of r²SCAN+rVV10's value), and agree on the sign.", "binding_energy": "The 4 functionals span 0.23 eV (20% of r²SCAN+rVV10's value), and agree on the sign.", "top_over_the_free_atom": "The 4 functionals span 0.46 eV (45% of r²SCAN+rVV10's value), and agree on the sign.", "note": "At the top the sheet's bonds are 0.53 Å longer in all than at the landing. By a fit across our cases, that alone lowers RPBE+D3(0)'s value by about 0.4 eV, as the sheet isn't at its own lattice constant, so the spread here isn't that of the fully relaxed methods."}, "the_guest's_vibrations_per_cm": {"about": "Harmonic, and negative where imaginary. The sheet is held still, so the top's lowest, which is taken as the one along the path, can be real. Those under about 100, or 200 for H, are within the noise.", "at_the_landing_from_above": [106, 113, 226], "at_the_top": [16, 256, 297]}, "what_zero_point_energy_would_add_to_the_barrier_eV": 0.01, "rates": {"about": "Passages a second of an atom at the upper landing, by harmonic transition-state theory with no tunnelling: the prefactor times exp(−barrier/kT). The prefactor has only the guest's own vibrations and zero-point energy, with the sheet held still and soft or imaginary modes taken as at least 50 cm⁻¹, so it's rough, by a factor of ten or more. It leaves out getting away on the far side, and the atom's leaving, pairing or etching the sheet by easier ways.", "at_25_C": {"log10_of_the_prefactor_per_s": 12.0, "log10_of_the_rate_per_s": {"r²SCAN+rVV10": -24.7, "HSE06+D3(BJ)": -25.2, "rev-vdW-DF2": -21.1, "RPBE+D3(0)": -24.5}, "spread_in_decades": 4.1}, "at_400_C": {"log10_of_the_prefactor_per_s": 12.0, "log10_of_the_rate_per_s": {"r²SCAN+rVV10": -4.2, "HSE06+D3(BJ)": -4.4, "rev-vdW-DF2": -2.7, "RPBE+D3(0)": -4.1}, "spread_in_decades": 1.8}}, "landing_from_above": {"height_A": 2.24, "nearest_neighbours_A": {"C": [2.02, 2.09]}, "moment_in_the_guest's_paw_sphere_muB": 0.0, "guest_bader_charge_e": -0.03, "largest_move_of_a_sheet_atom_A": 0.33, "cell_moment_muB": 0}, "top_of_the_path": {"height_A": 0.07, "nearest_neighbours_A": {"C": [1.99, 1.99]}, "moment_in_the_guest's_paw_sphere_muB": 0.0, "guest_bader_charge_e": 0.31, "largest_move_of_a_sheet_atom_A": 1.22, "cell_moment_muB": 0, "energy_of_deforming_the_sheet_alone_eV": 4.88}, "lower_minimum_with_an_atom_of_the_sheet_out_of_its_place": {"under_the_deepest_that_counts_on_the_quicker_settings_eV": 0.23, "height_A": 2.05, "from_the_axis_A": 1.03, "nearest_neighbours_A": {"H": [1.48], "C": [1.93]}, "sheet_bonds_opened": ["C–H from 1.08 to 2.47 Å"]}, "path": {"about": "From above to below, in r²SCAN+rVV10 on the quicker settings and the coarser mesh. Energies count from the landing from above, and the images' include the smearing's entropy. Images are only roughly relaxed, on springs, and can lie a few per cent over a saddle. Of two humps in a hop that mirror each other only one was climbed.", "steps": [{"minimum_eV": 0.0, "height_A": 2.24, "nearest_neighbours_A": {"C": [2.02, 2.09]}}, {"hop": "not climbed, as it looked far lower than the highest"}, {"minimum_eV": 0.91, "height_A": 1.64, "nearest_neighbours_A": {"C": [2.04, 2.07]}}, {"hop": "not climbed, as it looked far lower than the highest"}, {"minimum_eV": 0.33, "height_A": 2.1, "nearest_neighbours_A": {"C": [2.03, 2.22]}}, {"hop": "a copy of another by symmetry", "top_eV": 1.89, "images_height_A": [2.1, 2.12, 1.96, 1.79, 1.65], "images_eV": [0.33, 0.5, 1.89, 1.27, 0.71], "images_cell_moment_muB": [0.0, 0.0, 2.0, 2.0, 2.0]}, {"minimum_eV": 0.71, "height_A": 1.65, "nearest_neighbours_A": {"C": [1.97, 2.05]}}, {"hop": "climbed", "top_eV": 2.11, "images_height_A": [1.65, 1.44, 1.04, 0.58, 0.07, -0.59, -1.04, -1.45, -1.65], "images_eV": [0.71, 1.03, 1.77, 1.82, 2.11, 1.81, 1.77, 1.02, 0.71], "images_cell_moment_muB": [2.0, 2.0, 2.0, 0.0, 0.0, 0.0, 2.0, 2.0, 2.0]}, {"minimum_eV": 0.71, "height_A": -1.65, "nearest_neighbours_A": {"C": [1.97, 2.05]}}, {"hop": "climbed", "top_eV": 1.89, "images_height_A": [-1.65, -1.79, -1.96, -2.12, -2.1], "images_eV": [0.71, 1.27, 1.89, 0.5, 0.33], "images_cell_moment_muB": [2.0, 2.0, 2.0, 0.0, 0.0]}, {"minimum_eV": 0.33, "height_A": -2.1, "nearest_neighbours_A": {"C": [2.03, 2.22]}}, {"hop": "not climbed, as it looked far lower than the highest"}, {"minimum_eV": 0.91, "height_A": -1.64, "nearest_neighbours_A": {"C": [2.04, 2.07]}}, {"hop": "not climbed, as it looked far lower than the highest"}, {"minimum_eV": 0.0, "height_A": -2.24, "nearest_neighbours_A": {"C": [2.02, 2.09]}}], "crosses_this_far_from_the_axis_A": 0.2, "higher_paths_tops_eV": [2.32]}, "structures": {"about": "Cartesian positions in Å, from r²SCAN+rVV10, of the guest and then of 24 of the sheet's atoms about its way.", "cell": [[14.737, 0.0, 0.0], [-7.368, 12.762, 0.0], [0.0, 0.0, 14.0]], "empty": ["C -1.83 2.49 0.25", "C -0.62 1.86 0.59", "C 1.84 -3.91 -0.17", "C 0.62 -1.86 -0.59", "C 1.83 -2.49 -0.25", "C 1.92 0.40 0.59", "C 3.07 -0.34 0.25", "C 0.61 2.52 0.53", "C 1.87 1.79 0.53", "C 0.62 3.92 0.31", "C 3.05 -1.76 0.00", "C 3.08 2.50 0.31", "C -4.30 -0.36 -0.17", "C -3.08 -2.50 -0.31", "C -3.07 0.34 -0.25", "C -1.92 -0.40 -0.59", "C -3.05 1.76 0.00", "C -0.62 -3.92 -0.31", "C -1.87 -1.79 -0.53", "C -0.61 -2.52 -0.53", "H -1.03 0.14 -0.87", "H -0.64 0.82 0.87", "H 1.03 -0.14 0.87", "H 0.64 -0.82 -0.87"], "landing_from_above": ["Se -0.08 2.37 2.78", "C -1.86 2.50 0.36", "C -0.66 1.86 0.92", "C 1.84 -3.91 -0.20", "C 0.62 -1.86 -0.60", "C 1.83 -2.49 -0.28", "C 1.92 0.40 0.57", "C 3.07 -0.34 0.20", "C 0.65 2.53 0.83", "C 1.89 1.78 0.57", "C 0.62 3.94 0.44", "C 3.05 -1.76 -0.05", "C 3.09 2.50 0.31", "C -4.30 -0.36 -0.16", "C -3.08 -2.49 -0.31", "C -3.06 0.34 -0.21", "C -1.91 -0.39 -0.54", "C -3.04 1.77 0.03", "C -0.62 -3.92 -0.33", "C -1.87 -1.78 -0.52", "C -0.61 -2.52 -0.54", "H -1.02 0.16 -0.80", "H -0.64 0.78 0.91", "H 1.05 -0.15 0.90", "H 0.64 -0.82 -0.88"], "top_of_the_path": ["Se -0.10 -0.16 0.05", "C -1.82 2.50 0.42", "C -0.62 1.93 0.97", "C 1.83 -3.87 -0.23", "C 0.59 -1.81 -0.83", "C 1.82 -2.45 -0.22", "C 1.99 0.43 0.97", "C 3.08 -0.32 0.42", "C 0.65 2.58 0.87", "C 1.91 1.85 0.87", "C 0.64 3.94 0.49", "C 3.01 -1.74 0.11", "C 3.10 2.53 0.49", "C -4.27 -0.35 -0.23", "C -3.11 -2.54 -0.55", "C -3.03 0.35 -0.22", "C -1.86 -0.39 -0.84", "C -3.01 1.74 0.11", "C -0.64 -3.96 -0.55", "C -1.89 -1.88 -0.79", "C -0.68 -2.58 -0.79", "H -1.73 -0.01 -1.86", "H -0.78 1.18 1.74", "H 1.41 -0.09 1.73", "H 0.85 -1.51 -1.86"]}, "run_times": ["r²SCAN+rVV10 relaxations of the perfect sheet's unit in VASP, at eight lattice constants (2 atoms): 292 s on 8 vCPUs (AMD EPYC).", "r²SCAN+rVV10 relaxation in VASP, with any trials of other spin states, 14 runs (74 to 75 atoms): 1,056 to 9,295 s each on 16 vCPUs (AMD EPYC, Intel Xeon).", "a search for resting places and paths, by the learned potential PET-MAD-S 1.6 (75 atoms): 2,317 s on 8 vCPUs (Intel Xeon).", "r²SCAN+rVV10 relaxation of one image across its path, in VASP, 62 runs (75 atoms): 698 to 10,536 s each on 16 vCPUs (AMD EPYC, Intel Xeon).", "r²SCAN+rVV10 search for a saddle in VASP, which didn't settle, 4 runs (75 atoms): 5,920 to 13,610 s each on 16 vCPUs (AMD EPYC, Intel Xeon).", "r²SCAN+rVV10 search for the lowest crossing of two spin states, in VASP, 8 runs (75 atoms): 16,155 to 18,575 s each on 16 vCPUs (AMD EPYC).", "r²SCAN+rVV10 search for a saddle in VASP, with the guest's vibrations and any trials of other spin states there, 5 runs (75 atoms): 2,168 to 8,316 s each on 16 vCPUs (AMD EPYC, Intel Xeon).", "single points in VASP, with any trials of other spin states, by r²SCAN+rVV10, rev-vdW-DF2, RPBE+D3(0), 3 runs (74 to 75 atoms): 4,331 to 5,792 s each on 16 vCPUs (AMD EPYC, Intel Xeon).", "single points in VASP, with any trials of other spin states, by r²SCAN+rVV10, HSE06+D3(BJ), 3 runs (74 to 75 atoms): 1,882 to 2,289 s each on 32 vCPUs (AMD EPYC).", "single points in VASP, with any trials of other spin states, by r²SCAN+rVV10 (74 atoms): 4,122 s on 16 vCPUs (AMD EPYC).", "the guest's vibrations by finite differences, in r²SCAN+rVV10, in VASP (75 atoms): 997 s on 16 vCPUs (AMD EPYC).", "single points in VASP, with any trials of other spin states, by r²SCAN+rVV10, rev-vdW-DF2, RPBE+D3(0) (1 atoms): 511 s on 8 vCPUs (AMD EPYC).", "single points in VASP, with any trials of other spin states, by r²SCAN+rVV10, HSE06+D3(BJ) (1 atoms): 389 s on 8 vCPUs (AMD EPYC).", "single points in VASP, with any trials of other spin states, by r²SCAN+rVV10 (1 atoms): 141 s on 8 vCPUs (AMD EPYC)."]}